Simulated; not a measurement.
{"formula": "Ti4Ni3Pd", "space_group": "R-3m", "property": "a calculation that gave no result", "of": {"calculation": "magnetocrystalline anisotropy", "settings": {"functional": "r2SCAN", "self-consistent": false}}, "method": {"name": "magnetocrystalline anisotropy, for the crystal as relaxed in r²SCAN", "program": "dft"}, "notes": ["The remaining notes are on the crystal's structure and ground state.", "r²SCAN can give a metal moments that are too large, or that the real one lacks, and can choose the wrong order."], "caution": "The crystal's structure or ground state is in some doubt; see the notes after the results.", "structure": {"cell": {"a": 4.301, "c": 20.963}, "sites": [["Ti", "6c", 0, 0, 0.1173], ["Ti", "6c", 0, 0, 0.3675], ["Ni", "3a", 0, 0, 0], ["Ni", "6c", 0, 0, 0.2389], ["Pd", "3b", 0, 0, 0.5]], "relaxed_in": "r²SCAN", "starting_structure": "a calculated one from the Alexandria database"}, "ground_state": {"method": "r²SCAN", "program": "dft", "energy_above_hull_meV_per_atom": 82, "magnetic_order": "ferromagnetic", "kind_of_order_is_decided_in_this_method": false}, "notes_on_the_results": {"notes": ["The anisotropy is not settled, since the spins' response to spin–orbit coupling could not be solved.", "The remaining notes are on the crystal's structure and ground state.", "The magnetic order is undecided, since the lowest states are too close to rank with confidence."]}, "run_times": {"this_calculation": ["r²SCAN single point with force-theorem magnetic anisotropy, stopped by an error (8 atoms, 392 k-points, spin-polarised): 21 s on 16 vCPUs (AMD EPYC)."]}}